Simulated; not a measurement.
{"formula": "C20H14MnO10", "space_group": "P-1", "property": "band gap and magnetic moments under pressure", "method": {"name": "r²SCAN+rVV10, from cells of slightly less and more volume with the shape and atoms relaxed, at 0 K", "program": "dft", "known_error": "In our tests of r²SCAN on nine mostly stiff crystals without moments, the gap's dE/d ln V was on average 1.0 eV from the measured one and its dE/dP 7 meV per GPa, though a soft crystal's error per GPa can be many times that, and those tests say nothing of a magnet's slopes."}, "notes": ["Its molecules, chains or layers are only weakly bound to one another, so the modulus, and any slope per GPa, is rough.", "The remaining notes are on the crystal's structure and ground state.", "Without a U, the gap in r²SCAN+rVV10 of a compound with moments on an open d shell can be several times too narrow.", "r²SCAN+rVV10 can choose the wrong magnetic order, or give one to a crystal that really has none."], "caution": "The crystal's structure or ground state is in some doubt; see the notes after the results.", "structure": {"cell": {"a": 6.58, "b": 6.721, "c": 10.326, "alpha": 94.7, "beta": 90.73, "gamma": 112.52}, "sites": [["Mn", "1a", 0, 0, 0], ["H", "2i", 0.1253, 0.6791, 0.9226], ["H", "2i", 0.1321, 0.4198, 0.0755], ["H", "2i", 0.0893, 0.6876, 0.4589], ["H", "2i", 0.1655, 0.6853, 0.6962], ["H", "2i", 0.1567, 0.1937, 0.3752], ["H", "2i", 0.2233, 0.7068, 0.233], ["H", "2i", 0.4573, 0.2514, 0.2225], ["C", "2i", 0.2274, 0.1916, 0.756], ["C", "2i", 0.2519, 0.7105, 0.4969], ["C", "2i", 0.2951, 0.71, 0.628], ["C", "2i", 0.3222, 0.2228, 0.4105], ["C", "2i", 0.3684, 0.2246, 0.5421], ["C", "2i", 0.3863, 0.7339, 0.2727], ["C", "2i", 0.4201, 0.7414, 0.409], ["C", "2i", 0.4459, 0.2379, 0.8092], ["C", "2i", 0.4898, 0.2481, 0.953], ["C", "2i", 0.4918, 0.2561, 0.326], ["O", "2i", 0.007, 0.2975, 0.1055], ["O", "2i", 0.0585, 0.1542, 0.8161], ["O", "2i", 0.2, 0.1904, 0.6243], ["O", "2i", 0.3232, 0.6242, 0.0015], ["O", "2i", 0.3422, 0.1273, 0.02]], "relaxed_in": "r²SCAN+rVV10", "starting_structure": "a measured one from the Crystallography Open Database"}, "values": {"gap_slope_with_pressure_meV_per_GPa": -54.6, "gap_slope_with_log_volume_eV": 1.0, "least_direct_gap_slope_with_log_volume_eV": 1.0, "log_moment_slope_with_log_volume": -0.01, "hydrostatic_bulk_modulus_GPa": 18.3}, "ground_state": {"method": "r²SCAN+rVV10", "program": "dft", "energy_above_hull_meV_per_atom": 192, "band_gap_eV": 0.78, "magnetic_order": "ferromagnetic", "kind_of_order_is_decided_in_this_method": false}, "notes_on_the_results": {"notes": ["With 2% less and more volume (steps of 0.02 in ln V), and the shape and atoms relaxed, in the same magnetic order, the pressure changes by +0.40 and −0.34 GPa, which is a bulk modulus of 18.3 GPa. Each 1% of volume changes a by 0.31%, b by 0.61% and c by 0.20%, and the angles too.", "The r²SCAN+rVV10 gap changes by −21 meV when squeezed and by +19 meV when stretched, so dE/d ln V is 1.00 eV and dE/dP is −54.6 meV per GPa.", "The gap stays direct, so the least direct gap has nearly the same slope.", "The integral of the spin density's size, which is 0.11 μB per atom, changes by +0.02% when squeezed and by −0.02% when stretched, so d ln m/d ln V is −0.01. The net moment doesn't change.", "The remaining notes are on the crystal's structure and ground state.", "Its volume ends 6% smaller than in the measured structure from which it began. The calculation leaves out thermal and zero-point expansion.", "The magnetic order is undecided, since the lowest states are too close to rank with confidence.", "The gap depends on the order: in r²SCAN+rVV10 and on the same k-points, another state, with opposed spins and no net moment, has a gap that is 0.06 eV wider."]}, "run_times": {"this_property": ["r²SCAN+rVV10 relaxation in a fixed cell, 11 runs (45 atoms, 90 k-points, spin-polarised): from 37 s (5 steps) to 4.0 min (8 steps) on 16 vCPUs, summing to 20 min.", "r²SCAN+rVV10 single point with band energies, 3 runs (45 atoms, 90 k-points, bands at 46 k-points, spin-polarised): 43 to 72 s each on 16 vCPUs (Intel Xeon), summing to 2.9 min.", "Together these used 6.2 vCPU-hours."]}}